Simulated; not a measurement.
{"formula": "GdPdAl", "space_group": "Pnma", "property": "magnetic moments under pressure", "method": {"name": "r²SCAN, from cells of slightly less and more volume with the shape and atoms relaxed, at 0 K", "program": "dft", "known_error": "In our tests of r²SCAN on three strongly magnetic metals, the net moment's fall with pressure was within 12% of the measured one in two of them, but three times too small in YFe₂, and in 29 crystals whose d ln m/d ln V was 1 or more, another meta-GGA found no magnetic order in half, and typically differed by a factor of two in the rest."}, "notes": ["The remaining notes are on the crystal's structure and ground state.", "r²SCAN can choose the wrong magnetic order in a metal."], "caution": "The crystal's structure or ground state is in some doubt; see the notes after the results.", "values": {"log_moment_slope_with_log_volume": 0.06, "hydrostatic_bulk_modulus_GPa": 98.9}, "structure": {"cell": {"a": 7.002, "b": 4.456, "c": 7.753}, "sites": [["Gd", "4c", 0.0349, 0.25, 0.179], ["Pd", "4c", 0.2759, 0.25, 0.8827], ["Al", "4c", 0.1417, 0.25, 0.5635]], "relaxed_in": "r²SCAN", "starting_structure": "a calculated one from the Open Quantum Materials Database"}, "ground_state": {"method": "r²SCAN", "program": "dft", "energy_above_hull_meV_per_atom": 0, "magnetic_order": "antiferromagnetic"}, "notes_on_the_results": {"notes": ["With 2% less and more volume (steps of 0.02 in ln V), and the shape and atoms relaxed, in the same magnetic order, the pressure changes by +2.06 and −1.89 GPa, which is a bulk modulus of 98.9 GPa. Each 1% of volume changes a by 0.39%, b by 0.29% and c by 0.31%.", "The integral of the spin density's size, which is 2.51 μB per atom, changes by −0.11% when squeezed and by +0.12% when stretched, so d ln m/d ln V is 0.06.", "The remaining notes are on the crystal's structure and ground state.", "In its magnetic order, a distortion strains the crystal by up to 0.3%, which is averaged out in the structure that is given."]}, "run_times": {"this_property": ["r²SCAN relaxation in a fixed cell, 7 runs (24 atoms, 200 k-points, spin-polarised): from 59 s (2 steps) to 2.6 min (4 steps) on 16 vCPUs (AMD EPYC), summing to 13 min."]}}